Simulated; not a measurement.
{"formula": "RbIrF6", "space_group": "R-3m", "property": "Bader charges", "method": {"name": "r²SCAN, with Bader's analysis of the density", "program": "our DFT code", "known_error": "In our tests on over 100 crystals, our DFT code's and VASP's mean charges of an element differed by 0.01 e in the median, and by about 0.3 e at most, in perchlorates, where our DFT code's match a calculation with all the electrons."}, "notes": ["A Bader charge is not an oxidation state: in a salt it's usually smaller, and in an alloy it also counts how the atoms share the space.", "Our own script averages the atoms' charges, and gives any maximum of the density on a bond between two like atoms of a non-metal or metalloid to those atoms.", "The values leave out spin–orbit coupling.", "The remaining notes are on the crystal's structure and ground state.", "The magnetic orders were compared without spin–orbit coupling, which is strong on Ir, and can change which is lowest.", "r²SCAN can choose the wrong magnetic order, or give one to a crystal that really has none."], "caution": "The crystal's structure or ground state is in some doubt; see the notes after the results.", "values": {"mean_charges_e": {"Rb": 0.95, "Ir": 2.51, "F": -0.58}, "mean_basin_volumes_Å3": {"Rb": 25.1, "Ir": 10.9, "F": 15.8}}, "structure": {"cell": {"a": 7.763, "c": 7.515}, "sites": [["Rb", "3a", 0, 0, 0], ["Ir", "3b", 0, 0, 0.5], ["F", "18h", 0.1149, 0.8851, 0.6448]], "relaxed_in": "r²SCAN", "starting_structure": "a calculated one, made by putting other elements into a structure from the Materials Project or the Crystallography Open Database and relaxing it with the learned potential PET-OMat"}, "ground_state": {"method": "r²SCAN", "program": "our DFT code", "energy_above_hull_meV_per_atom": 0, "magnetic_order": "antiferromagnetic"}, "notes_on_the_results": {"notes": ["The remaining notes are on the crystal's structure and ground state.", "Without a U, the gap in r²SCAN of a compound with moments on an open d shell can be several times too narrow.", "By the formula's charges, its Ir has four 5d electrons, and in an octahedron spin–orbit coupling usually leaves such an ion with no moment (J = 0). So the real crystal may well have no moments on Ir, and no order of them. In our tests K₂OsBr₆ and Ba₂YIrO₆ kept their moments even with the coupling, though both are really non-magnetic (Warzanowski et al., doi:10.1103/PhysRevB.108.125120, 2023; and Hammerath et al., arXiv:1707.06027, 2017)."]}, "run_times": {"this_property": ["Our DFT code, r²SCAN single point with Bader charges (16 atoms, 175 k-points, spin-polarised): 12 s on 16 vCPUs (Intel Xeon)."]}}